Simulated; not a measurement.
{"formula": "La2Pd3Sn4Ge", "space_group": "P-4m2", "property": "band gap", "method": {"name": "HSE06, without phonons or spin–orbit coupling", "program": "dft", "known_error": "In our tests HSE06 closed several narrow gaps, of up to 0.3 eV, and an optical one of 0.75 eV. A zero can also be false where the real crystal has a lower symmetry."}, "values": {"band_gap_eV": 0.0, "band_gap_with_spin_orbit_eV": null}, "structure": {"cell": {"a": 4.669, "c": 10.643}, "sites": [["La", "2g", 0, 0.5, 0.2462], ["Pd", "1a", 0, 0, 0], ["Pd", "2g", 0, 0.5, 0.6248], ["Sn", "1c", 0.5, 0.5, 0.5], ["Sn", "1d", 0, 0, 0.5], ["Sn", "2g", 0, 0.5, 0.8675], ["Ge", "1b", 0.5, 0.5, 0]], "relaxed_in": "r²SCAN", "starting_structure": "a calculated one from the Alexandria database"}, "ground_state": {"method": "r²SCAN", "program": "dft", "energy_above_hull_meV_per_atom": 63, "band_gap_eV": 0.0, "band_gap_with_spin_orbit_eV": 0.0, "magnetic_order": "none"}, "notes_on_the_results": {"notes": ["HSE06 with spin–orbit coupling wasn't run, since so plain a metal would have no gap with it either."]}, "run_times": {"this_property": ["HSE06 single point with band energies (10 atoms, 64 k-points, bands at 5 k-points): 30 s on 16 vCPUs (AMD EPYC)."]}}